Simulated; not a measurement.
{"formula": "KLiPbF4", "space_group": "P2_1/m", "property": "refractive index and optical absorption", "method": {"name": "r²SCAN with spin–orbit coupling, by independent particles, with the shift that would give HSE06's gap without the coupling, and without excitons, local fields or phonons", "program": "dft", "known_error": "In our tests it missed 15 measured gaps of compounds of Tl, Pb or Bi by 0.4 eV on average, mostly too low, and eight refractive indices were 4% too high."}, "notes": ["Each transition is smeared by 0.1 eV, which limits how well an onset is placed.", "In our tests on five halides of Tl or Pb, HSE06's gap with the coupling was 0.4 to 1.0 eV narrower than the measured one.", "The remaining notes are on the crystal's structure and ground state.", "Without spin–orbit coupling, the gap in r²SCAN of a halide of Tl or Pb is typically about 10% too narrow.", "With spin–orbit coupling a gap in r²SCAN is usually too narrow, so it needn't be nearer the real one than the gap without."], "structure": {"cell": {"a": 5.818, "b": 5.633, "c": 7.275, "beta": 108.86}, "sites": [["K", "2e", 0.2147, 0.25, 0.4354], ["Li", "2e", 0.7315, 0.25, 0.797], ["Pb", "2e", 0.2791, 0.25, 0.9548], ["F", "2e", 0.9255, 0.25, 0.0579], ["F", "2e", 0.9344, 0.25, 0.6557], ["F", "4f", 0.476, 0.5046, 0.2308]], "relaxed_in": "r²SCAN", "starting_structure": "a calculated one from the Alexandria database"}, "values": {"refractive_index_at_long_wavelengths": 1.61, "electronic_permittivity": 2.59, "refractive_index_at_589_nm": 1.64, "refractive_index_at_589_nm_by_polarisation": {"along b": 1.62, "nearly perpendicular to the ab plane": 1.64, "at 5° from a": 1.65}, "birefringence_at_long_wavelengths": 0.031, "birefringence_at_589_nm": 0.032, "abbe_number": 34, "onset_of_direct_absorption_at_1_per_μm_eV": 5.36, "onset_above_band_gap_eV": 0.02, "onset_of_direct_absorption_at_10_per_μm_eV": 5.4, "direct_absorption_at_589_nm_per_μm": 0, "efficiency_of_an_ideal_solar_cell_0.5_μm_thick_by_direct_absorption_percent": 0.0}, "ground_state": {"method": "r²SCAN", "program": "dft", "energy_above_hull_meV_per_atom": 62, "magnetic_order": "none"}, "notes_on_the_results": {"notes": ["Every transition is moved up by 0.88 eV, which without the coupling would make the least direct gap 5.75 eV, as in HSE06. The coupling narrows r²SCAN's least direct gap by 0.39 eV, to 4.48 eV, which the shift makes 5.36 eV. It narrows r²SCAN's band gap by 0.40 eV, and the same change turns the 5.74 eV in HSE06 into 5.34 eV.", "All polarisations reach 1 per μm together, at 5.36 eV.", "Up to 12 eV, the mean ε₂, smoothed by 0.1 eV, has peaks of 2.5 at 5.9 eV, 3.9 at 7.7 eV, 2.3 at 9.0 eV and 1.4 at 10.6 eV.", "Without the coupling, by the same functional and shift, absorption would reach 1 per μm at 5.75 eV, which is 0.01 eV above its band gap of 5.74 eV; the spread between polarisations would be 0.47 eV; the index at 589 nm would be 1.62; the Abbe number would be 39.3; a film's efficiency would be 0.0%."]}, "run_times": {"this_property": ["r²SCAN single point (14 atoms, 40 k-points): 13 s on 4 vCPUs (Intel Xeon).", "HSE06 single point with band energies (14 atoms, 24 k-points, bands at 7 k-points): 28 s on 16 vCPUs (Intel Xeon).", "r²SCAN+SOC single point with band energies (14 atoms, 40 k-points, with a search for the band edges over many further k-points): 25 s on 16 vCPUs (Intel Xeon).", "r²SCAN+SOC single point with independent-particle optics (14 atoms, 80 k-points, 2,160-point k-mesh for the optics, 202 bands): 13 min on 16 vCPUs (Intel Xeon).", "r²SCAN single point with independent-particle optics (14 atoms, 80 k-points, 2,160-point k-mesh for the optics, 101 bands): 99 s on 16 vCPUs (Intel Xeon).", "r²SCAN single point with independent-particle optics (14 atoms, 72 k-points, 36-point k-mesh for the optics, 101 bands, k·p interpolation between the k-points): 57 s on 4 vCPUs (Intel Xeon).", "Together these used 4.1 vCPU-hours."]}}